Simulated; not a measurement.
{"step": "Ta(C2H5)Cl4* → Ta(C2H4)Cl4* + H*", "face": "Al₃Ta(110)", "about": "Part of a network of reactions for the thermal atomic layer deposition of Al3Ta on itself. The slab was cut from the crystal at rev-vdW-DF2's lattice (a = 3.846, c = 8.550 Å), and is 8.1 Å thick, with its lowest 57% of atoms held and Al outermost. In rev-vdW-DF2 it had the lowest surface energy of 23 endings of 9 low-index faces that aren't polar, each in its smallest cell, at chemical potentials midway between those of the film's equilibria with its two neighbouring solids. In rev-vdW-DF2's tests of this slab with Cl, CO and an adatom, a finer k-mesh than the energies' moved an energy of adsorption by up to 0.01 eV (0.7%), a wider cell (where the site was the same) by 0.01 eV (0.6%), and more held layers by 0.04 eV (2.3%), where the percentages are of those energies' mean size.", "method": "Plane-wave PAW DFT in our DFT code. rev-vdW-DF2 made the structures and vibrations, from starts that learned potentials proposed, and r²SCAN+rVV10, optB88-vdW and RPBE are single points on those structures. optB88-vdW is close kin to rev-vdW-DF2, so their agreement shows little, and RPBE has no dispersion, so it binds large fragments too weakly. A star marks what is adsorbed. Each fragment is alone in its cell on a clean face, where a film that grows is crowded and rough. Energies are electronic, with no zero-point energy unless they say so. The slab is Al66Ta18, with its lowest 48 atoms held, in a cell of 1.40 nm² by 27.5 Å, with a dipole correction. Its k-mesh is 2×2 shifted for structures and 3×3 for energies, which are extrapolated from a Gaussian smearing of 0.2 eV. Each energy had a search for lower electronic states. rev-vdW-DF2's also tested for a magnet, and the other methods have spin only where it found one. Wavenumbers are with the slab held still, so by the reduced mass the stretch of a bond to one of its atoms is too low, by up to about half where that atom is much the lighter. Reactants and products are each at their lowest found, and apart, from runs that aren't among those timed here. Atoms count as bonded within 1.22 times the sum of their covalent radii plus 0.1 Å, and hollows of different stacking aren't told apart.", "search": "The learned potential PET-MAD began 18 scans and 40 guesses with the bonds half made, and refined the lowest, which it also tried at 24 other places. Another learned potential climbed from 32 copies of the lowest tops. DFT tried 2 of the lowest paths, and a lower one may exist. Moves between sites and conformers are taken to be faster than the step. One calculator jumped between all these structures, which is the likely cause of any warning on its trajectory's energy.", "known_errors": ["Against 15 barriers of small molecules on Ru, Rh, Ir and NiAl, derived from measurements (three are those of functionals that match molecular beams, one of them RPBE), the mean absolute error was 0.41 eV (46% of the mean size) in rev-vdW-DF2, 0.50 (55%) in r²SCAN+rVV10, 0.35 (39%) in optB88-vdW and 0.16 (18%) in RPBE. On average rev-vdW-DF2 put the 7 from the gas 0.56 eV (77%) too low, the 5 splittings on the surface 0.29 eV (31%) too low and the 3 recombinations 0.28 eV (22%) too high. In rev-vdW-DF2, 29 differences between them of over 0.2 eV (0.87 on average) were 58% off, and 86% had the right sign. So rev-vdW-DF2 missed our pass mark (0.2 eV and 25%, with differences under 50% off and 85% right in sign). RPBE met it. Trends between faces are barely tested. No measured case had a halogen, a precursor or a large ligand, or was on Mo or a silicide.", "In all 26 whole reactions that were checked against tabulated enthalpies (of metal halides, carbonyls and RuO₄), all four methods put the way from the gaseous precursor to the film too far uphill, by a mean 1.6 to 1.9 eV a molecule (47% to 57% of the mean size). Their spread doesn't show this error, and how it's shared among the steps is unknown.", "A random 162 steps were searched again on PET-MAD alone, about three times as hard and from another seed. In rev-vdW-DF2 its top was over 0.1 eV lower (about 14% of a typical barrier) in 24, and that much higher in 11. Only 10 of the lower ones were converged saddles that lead to the products, and those were at most 0.5 eV lower.", "As a test of the program alone, VASP made r²SCAN+rVV10 single points on the same structures for 1099 steps of smaller fragments without spin. Its barriers differed from our DFT code's by a mean 0.004 eV (0.6% of their mean size), and by at most 0.03."], "outcome": "The top is a saddle that was converged on DFT's forces, with a negative curvature along its mode. DFT relaxations from its two sides gave the structures before and after it. Those could stop at 0.05 eV/Å, so either may be a shelf and no true minimum.", "top_above_the_reactants_eV": {"rev-vdW-DF2": 0.61, "r²SCAN+rVV10": 0.81, "optB88-vdW": 0.63, "RPBE": 0.81, "range": "0.20 eV, 28% of their mean size (0.20 eV without RPBE)"}, "reaction_energy_eV": {"rev-vdW-DF2": 0.31, "r²SCAN+rVV10": 0.42, "optB88-vdW": 0.32, "RPBE": 0.54, "range": "0.23 eV, 58% of their mean size (0.11 eV without RPBE)", "signs": "agree"}, "rates": {"about": "By transition-state theory, at kT/h over the highest in free energy of the top and the two sides, with no tunnelling, diffusion or count of equivalent paths. Where two fragments meet, a constant is per site, and is to be multiplied by both coverages. The adsorbate's atoms vibrate harmonically on a rigid slab, with imaginary modes and those under 50 cm⁻¹ raised to that, which understates the entropy of what is loosely bound.", "°C": [200, 300, 400], "forward": {"rev-vdW-DF2_zero_point_change_to_the_top_eV": -0.11, "rev-vdW-DF2_prefactor_over_the_top_at_300_°C_per_s": "2.1e+12", "log10_rate_constant_per_s": {"rev-vdW-DF2": [7.0, 7.9, 8.6], "r²SCAN+rVV10": [4.8, 6.1, 7.1], "optB88-vdW": [6.7, 7.7, 8.5], "RPBE": [4.8, 6.2, 7.1], "range": [2.2, 1.8, 1.5], "range_without_RPBE": [2.2, 1.8, 1.5]}}, "backward": {"rev-vdW-DF2_zero_point_change_to_the_top_eV": 0.06, "rev-vdW-DF2_prefactor_over_the_top_at_300_°C_per_s": "2.7e+13", "log10_rate_constant_per_s": {"rev-vdW-DF2": [9.5, 10.2, 10.7], "r²SCAN+rVV10": [8.5, 9.4, 10.0], "optB88-vdW": [9.4, 10.2, 10.7], "RPBE": [9.9, 10.6, 11.0], "range": [1.4, 1.2, 1.0], "range_without_RPBE": [1.0, 0.8, 0.7]}}}, "in_rev-vdW-DF2": {"apart": {"Ta(C2H5)Cl4*": "Ta to 4 Al and 1 Ta; Cl to 1 Al (×4)", "Ta(C2H4)Cl4*": "Ta to 4 Al and 1 Ta; C to 1 Al; Cl to 1 Al (×3)", "H*": "H to 2 Al"}, "along_the_path": {"before": {"eV_against_the_top_on_the_structures_mesh": -0.15, "parting_C5–H7_Å": 1.17, "bonded": "Ta to 3 Al and 1 Ta; Cl to 1 Al (×4)"}, "top": {"eV_against_the_top_on_the_structures_mesh": 0.0, "parting_C5–H7_Å": 1.56, "bonded": "Ta to 3 Al and 1 Ta; Cl to 1 Al (×4)"}, "after": {"eV_against_the_top_on_the_structures_mesh": -0.34, "parting_C5–H7_Å": 2.42, "bonded": "Ta to 3 Al and 1 Ta; H to 1 Al; Cl to 1 Al (×4)"}}, "at_the_top": {"bonds_to_the_slab_Å": {"Ta1–Al(s)": [2.68, 3.27, 3.27], "Ta1–Ta(s)": [3.34], "Cl9–Al(s)": [2.28], "Cl10–Al(s)": [2.47], "Cl11–Al(s)": [2.37], "Cl12–Al(s)": [2.29]}, "own_bonds_Å": {"Ta1–C2": 2.24, "Ta1–C5": 2.41, "C2–C5": 1.44, "Ta1–H7": 1.82, "Ta1–Cl9": 2.62, "Ta1–Cl10": 2.64, "Ta1–Cl11": 2.55, "Ta1–Cl12": 2.73}, "bader_charge_e": -2.15, "bader_charges_e": {"Ta1": 1.3, "C2": -0.26, "C5": -0.12, "Cl9": -0.76, "Cl10": -0.73, "Cl11": -0.74, "Cl12": -0.77}, "work_function_eV": {"clean": 4.01, "with_it": 4.35}, "d_band_centre_of_the_bonded_atoms_when_clean_eV": 0.47, "largest_move_of_a_slab_atom_Å": 0.17, "wavenumbers_cm-1": "805i 41 50 55 89 94 118 126 132 151 172 178 191 207 210 237 243 266 301 356 516 658 791 827 887 1073 1109 1138 1212 1400 1437 1780 3010 3028 3088 3112", "structure_Å": "Ta1 0.00 0.00 1.99; C2 -0.21 -0.12 4.21; H3 0.51 0.59 4.64; H4 -1.23 0.00 4.60; C5 0.28 -1.44 3.90; H6 1.32 -1.67 4.11; H7 0.37 -1.74 2.37; H8 -0.40 -2.28 4.03; Cl9 -2.21 -1.36 2.33; Cl10 2.59 -0.49 2.16; Cl11 1.12 2.25 2.38; Cl12 -2.00 1.83 2.33; Ta(s) -0.70 0.47 -1.25; Al(s) 0.65 -1.78 0.09; Al(s) -2.09 -1.64 0.07; Al(s) 0.68 2.57 0.08; Al(s) 3.38 -1.63 0.11; Al(s) -2.08 2.52 0.15"}}, "run_times": ["a search for a fragment's poses with the learned potential PET-MAD (96 atoms): 804 s on 16 vCPUs (AMD EPYC).", "a search for a step's saddles with the learned potential PET-MAD (96 atoms): 1,653 s on 16 vCPUs (Intel Xeon).", "rev-vdW-DF2 search for a saddle and its ends in our DFT code, with the learned potential PET-MAD choosing the steps (96 atoms): 1,121 s on 16 vCPUs (Intel Xeon).", "rev-vdW-DF2 relaxation of a slab in our DFT code (84 atoms): 35 s on 16 vCPUs (AMD EPYC).", "rev-vdW-DF2 single point on a slab in our DFT code, with a search for lower electronic states, 3 runs (84 to 96 atoms): 17 to 543 s each on 16 vCPUs (AMD EPYC, Intel Xeon).", "r²SCAN+rVV10 single point on a slab in our DFT code, with a search for lower electronic states, 2 runs (84 to 96 atoms): 101 to 163 s each on 16 vCPUs (AMD EPYC).", "optB88-vdW single point on a slab in our DFT code, with a search for lower electronic states, 2 runs (84 to 96 atoms): 38 to 207 s each on 16 vCPUs (AMD EPYC, Intel Xeon).", "RPBE single point on a slab in our DFT code, with a search for lower electronic states, 2 runs (84 to 96 atoms): 43 to 95 s each on 16 vCPUs (AMD EPYC, Intel Xeon).", "searches for saddles and their ends with a learned potential, and not DFT (96 atoms): 23 s on one shared H100.", "rev-vdW-DF2 force constants of an adsorbate by finite differences in our DFT code, 2 runs (96 atoms): 552 to 1,630 s each on 16 vCPUs (AMD EPYC, Intel Xeon)."]}